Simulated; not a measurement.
{"formula": "SrY5", "space_group": "Amm2", "property": "magnetic ground state among collinear orders", "method": {"name": "r²SCAN", "program": "dft", "known_error": "On metals with no moment on V to Ni or in an f shell in our tests, it told rightly whether a magnet has a net moment or is an antiferromagnet in 4 of 7, gave moments to 7 of 18 that have no magnetic order, and made weak magnets' moments several times too large. Its competing phases and elements may have used any of our builds. Put on one zero, their energies agreed within 0.13 meV per atom in nine of ten, but about one magnetic run in fifty ended in another state."}, "notes": ["The moments are spins alone, and a site's is that within a sphere whose radius is about 0.4 of its atom's shortest bond.", "A label such as Y1 counts that element's sites, in the structure's order.", "The polarisation is averaged over about 0.1 eV.", "r²SCAN can give a metal moments that are too large, or that the real one lacks, and can choose the wrong order."], "caution": "Some of these results are doubtful; see the notes after them.", "structure": {"cell": {"a": 6.037, "b": 3.686, "c": 19.438}, "sites": [["Sr", "2a", 0, 0, 0], ["Y", "2a", 0, 0, 0.3275], ["Y", "2a", 0, 0, 0.6715], ["Y", "2b", 0.5, 0, 0.1128], ["Y", "2b", 0.5, 0, 0.4377], ["Y", "2b", 0.5, 0, 0.7759]], "relaxed_in": "r²SCAN", "starting_structure": "a calculated one from the Alexandria database"}, "values": {"magnetic_order": "ferromagnetic", "kind_of_order_is_decided_in_this_method": true, "net_moment_μB_per_formula_unit": 4.14, "magnetisation_T": 0.22, "site_moments_μB": {"Sr": 0.19, "Y1": 0.43, "Y2": 0.46, "Y3": 0.43, "Y4": 0.46, "Y5": 0.4}, "spin_polarisation_at_fermi_level_percent": 25, "list_of_orders": [{"order": "parallel spins", "energy_meV_per_magnetic_atom": 0}, {"order": "spins opposed in all of the Y3–Y4 pairs at 3.87 Å", "energy_meV_per_magnetic_atom": 6.1}, {"order": "no moments", "energy_meV_per_magnetic_atom": 71}]}, "ground_state": {"method": "r²SCAN", "program": "dft", "energy_above_hull_meV_per_atom": 101}, "notes_on_the_results": {"notes": ["By their coarse meshes of k-points, the list's energies can be several meV off.", "This is the lowest state found from 13 collinear starts. The list's distances and energies, per Y, are from rougher runs with fewer k-points, on the structure relaxed from parallel spins. With the two compared states relaxed and with the full k-points, the best other state lies 5.7 meV per Y higher."]}}